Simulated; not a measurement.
{"property": "binding of a point defect to a dislocation", "host": "GaN", "host_structure": "wurtzite", "dislocation": "threading edge (a-type) dislocation", "burgers_vector": "1/3⟨11-20⟩, 3.18 Å long", "line": "[0001]", "glide_plane": "{1-100}", "form": "5/7 ring (rings as seen along the line)", "defect": "interstitial N", "series": ["Interstitials at the threading edge (a-type) dislocation (5/7 ring) in GaN, by defect", "Interstitial N at the dislocations of GaN, by dislocation"], "definition": "The defect's energy in the perfect crystal less that at its best place found at the core, each over the same cell without it, so that a positive value means attraction. The defect is defined by the atoms added and removed, and may take any shape. The main value has the Fermi level 51% of the way up each method's own gap, which is about as near to the middle as the clean cores stay neutral in HSE06, and on each side the charge that HSE06 makes stable there, among those found. The cores' own bands keep their filling.", "cell": "A periodic cell of 680 atoms, 10.4 Å long along the line, has two straight dislocations of opposite sign. Each lies 17 Å from the nearest other, and the cell was strained to cancel its mean stress, except along the line. One dislocation takes the defect.", "method": "Plane-wave PAW DFT in our DFT code, at 0 K, with no vibrations or spin–orbit coupling. Every run has a cutoff of 330 eV (the middle of its fade, and below the program's default for many elements) and Gaussian smearing of 0.01 eV. r²SCAN relaxed the structures, at its own lattice. The values in HSE06 and a dielectric-dependent r²SCAN hybrid (18.4% exact exchange, which is 1/ε∞ in r²SCAN) are single points on those. Each supercell's energy follows our DFT code's search for lower electronic states, magnetic ones included. The reference is a perfect supercell of 672 atoms with the same length along the line. Forces are under 0.02 eV/Å, at the k-point (¼, ¼, ¼). Charged cells have Kumagai and Oba's correction, with r²SCAN's static permittivity (a mean of 9.9), and the two cells are aligned by the potential at the atoms farthest from the cores. A charge counts only where our own test finds its carriers bound to the defect, and not spread through the cell or along a core. A carrier that only a hybrid's own relaxation would trap is missed.", "search": "At the core the learned potential PET-MAD made 96 relaxations, from unlike hollows and other places and from random leaps. At each charge of the main search another learned potential relaxed 76 starts. In 120 more in all, the interstitial had changed places with a near atom. DFT relaxed 11 structures: the lowest of those, and at other charges its own lowest and some with a bond opened. The perfect crystal was searched likewise, with 23 in DFT.", "known_errors": "This kind of calculation missed its small check against measurements. In Si, r²SCAN binds neutral O 44% and neutral B 90% more strongly than measured, and neutral Au 53% more weakly, though measurements average over sites. A weaker check of sites, mostly against images of nitride alloys, passed with 9 of 10: in eight cases in GaN, AlN and diamond (four from one experiment) r²SCAN puts the solute on the observed side of the core, as its size alone would, and in GaN it picks the dislocation that gathers more Al, but not the one that gathers more Mg. Binding energies in other hosts, and the charge levels, are unchecked. In 15 repeats, a cell with 1.8 times the atoms changed r²SCAN's binding by 0.025 eV (3%) on average, and by up to 0.08 eV (20%) for a charged dopant in GaAs. In 5, a longer line changed it by 0.016 eV (1%) on average. In 29 random cases, two searches from different seeds, one twice as wide and neither with exchanges of atoms, gave main values within 0.05 eV in 25. For a vacancy and an interstitial in SiC they differed by 0.6 and 0.7 eV (19 and 66%). In 6 cases the energy at some charge differed by over 0.1 eV, so the other charges and the levels are less sure. On 67 bindings in 14 semiconductors, r²SCAN in VASP differed by 0.024 eV (2%) on average, and at most by 0.18 eV (43%), for Cu in InP. That leaves out five in which VASP ended in another spin state, and those in which it gave no value. In 58 tests of r²SCAN, PBEsol and RPBE on small cells, these settings gave forces within 0.5% of those at 600 eV with the default cores.", "charge": {"at_the_core": 1, "in_the_perfect_crystal": 1}, "binding_energy_eV": {"r²SCAN": 4.13, "HSE06": 4.09, "dielectric-dependent r²SCAN hybrid": 4.0}, "agreement": "All find attraction. They span 0.13 eV, or 3% of their mean size.", "by_charge": {"+3": {"r²SCAN at the core": "changes the other dislocation's bonds, probably by passing carriers to it", "r²SCAN in the perfect crystal": "leaves holes in a band"}, "+2": {"r²SCAN at the core": "not calculated", "r²SCAN in the perfect crystal": "2 N at 0.60 Å from the defect's middle, 1.0 μB, and metastable, as freeing carriers to a band gains 0.16 eV"}, "+1": {"r²SCAN at the core": "a central N with 2 N at 1.35 Å, 0.0 μB", "r²SCAN in the perfect crystal": "2 N at 0.57–0.69 Å from the defect's middle, 2.0 μB", "binding_eV": {"r²SCAN": 4.13, "HSE06": 4.09}}, "0": {"r²SCAN at the core": "a central N with 2 N at 1.40 Å, 1.0 μB", "r²SCAN in the perfect crystal": "a central N with 1 N + 2 Ga at 1.35–1.90 Å, 1.0 μB", "binding_eV": {"r²SCAN": 4.11, "HSE06": 4.13}}, "−1": {"r²SCAN at the core": "a central N with 2 N at 1.45 Å, 0.0 μB, and metastable, as freeing carriers to a band gains 0.30 eV", "r²SCAN in the perfect crystal": "a central N with 1 N + 2 Ga at 1.45–1.84 Å, 0.0 μB"}, "−3": {"r²SCAN at the core": "leaves electrons in a band", "r²SCAN in the perfect crystal": "leaves electrons in a band"}}, "charge_levels": {"about": "Transitions between the charges that count, in eV above the perfect crystal's valence edge, so with no shallow, hydrogen-like ones. HSE06 has only the charges that r²SCAN makes stable, or nearly so, in or near its gap, at the core or in the crystal. The core's are given only within the window in which the clean core stays neutral, as judged by the clean array's bands and by opening a bond to trap two carriers, with like trials of one.", "r²SCAN": {"crystal's_gap": 2.37, "in_the_perfect_crystal": {"+1/0": 1.47, "0/−1": 2.06}, "window": [1.14, 1.99], "at_the_core": {"+1/0": 1.49}, "binding_eV_with_the_Fermi_level_at_the_window's_ends": [4.13, 4.11]}, "HSE06": {"crystal's_gap": 3.21, "in_the_perfect_crystal": {"+2/+1": 0.28, "+1/0": 1.97, "0/−1": 2.62}, "window": [1.6, 2.8], "at_the_core": {"+1/0": 1.93}, "binding_eV_with_the_Fermi_level_at_the_window's_ends": [4.09, 3.95]}}, "structures_in_r²SCAN": {"about": "Of the main states. Atoms are given in Å from the middle of the defect, with z along the line, and at the core y normal to {1-100}. The crystal's nearest neighbours are 1.95 Å apart. An interstitial's clean site is the six nearest atoms of the clean cell.", "clean_core": {"period_ang": 5.18, "in_5.18_ang_of_line": {"rings_of_3_4_5_or_7_atoms": {"4": 1, "5": 2, "7": 2}, "atoms_without_their_four_usual_neighbours": {"Ga bonded to 1 Ga and 3 N": 2, "N bonded to 3 Ga and 1 N": 2}}, "shortest_and_longest_bonds_ang": {"Ga–N": [1.87, 2.1], "Ga–Ga": [2.23, 2.23], "N–N": [1.57, 1.57]}, "least_and_greatest_bond_angle_deg": [81, 135]}, "at_the_core": {"ang_from_the_core's_middle": 0.5, "side": "away from the extra half-plane (stretched)", "clean_site's_Voronoi_volume_percent_over_the_crystal's": -1.6, "electron's_potential_energy_at_the_clean_site_over_the_far_atoms'_eV": -0.32, "nearest_atoms": "a central N with 2 N at 1.35 Å", "host_atoms_that_moved_over_0.3_bonds": 0, "moment_added_to_the_cell_muB": 0.0, "charge_correction_eV": 0.05, "atoms": ["N 0.00 0.00 0.00", "N 1.14 -0.55 -0.46", "N -1.13 -0.57 -0.46", "Ga -2.48 0.69 0.13", "Ga 2.47 0.72 0.13", "Ga 1.44 -2.44 0.11", "Ga -1.44 -2.46 0.11", "Ga 1.14 -0.56 -2.58", "Ga -1.14 -0.58 -2.58", "Ga 1.15 -0.54 2.60", "Ga -1.15 -0.56 2.60", "N -1.89 2.45 -0.51", "Ga 0.00 3.15 0.12", "N 1.90 2.47 -0.51", "N -2.47 0.67 2.06", "N 2.46 0.70 2.06", "N 1.45 -2.35 2.00", "N -1.45 -2.37 2.01", "N 0.01 -3.44 -0.60"]}, "in_the_perfect_crystal": {"nearest_atoms": "2 N at 0.57–0.69 Å from the defect's middle", "host_atoms_that_moved_over_0.3_bonds": 1, "moment_added_to_the_cell_muB": 2.0, "charge_correction_eV": 0.06, "atoms": ["N 0.00 0.47 0.33", "N 0.00 -0.57 -0.39", "Ga -1.82 1.06 0.75", "Ga 1.82 1.06 0.75", "Ga 0.00 -0.14 -2.30", "Ga 0.00 -2.23 0.64", "Ga 0.00 -0.05 3.17", "N -3.18 -0.05 -0.01", "N 3.18 -0.05 -0.01", "N 0.00 -1.91 2.54", "N -1.59 0.86 -2.64", "N 1.59 0.86 -2.64", "N -1.63 2.79 -0.02", "N 1.63 2.79 -0.02", "N -1.64 0.89 2.65", "N 1.64 0.89 2.65", "N 1.64 -2.91 -0.05", "N -1.64 -2.91 -0.05", "N 0.00 -2.00 -2.73"]}}, "run_times": ["r²SCAN relaxation of the host alone in the dipole's cell, with a search for lower electronic states, in our DFT code (680 atoms): 716 s on 32 vCPUs (AMD EPYC).", "a search of a defect's sites and shapes, with the learned potential PET-MAD, 2 runs (672 to 680 atoms): 446 to 622 s each on 16 vCPUs (AMD EPYC).", "r²SCAN relaxation of the defect in the dipole's cell, with a search for lower electronic states, in our DFT code, 11 runs (681 atoms): 47 to 115 s each on one H100.", "relaxations with a learned potential, and not DFT, 18 runs (673 to 681 atoms): 11 to 46 s each on one shared H100.", "HSE06 single point of the defect in the dipole's cell, with a search for lower electronic states, in our DFT code, 3 runs (681 atoms): 90 to 111 s each on one H100.", "HSE06 single point of the host alone in the dipole's cell, with a search for lower electronic states, in our DFT code (680 atoms): 82 s on one H200.", "r²SCAN relaxation of carriers that the clean core traps, in the dipole's cell, with a search for lower electronic states, in our DFT code, 8 runs (680 atoms): 849 to 7,930 s each on 32 vCPUs (AMD EPYC, Intel Xeon).", "HSE06 single point of carriers that the clean core traps, in the dipole's cell, with a search for lower electronic states, in our DFT code (680 atoms): 81 s on one H200.", "HSE06 single point of carriers that the clean core traps, in the dipole's cell, with a search for lower electronic states, in our DFT code, which lacked memory, which ended unfinished, 2 runs: 1,115 to 1,373 s each on 60 vCPUs (Intel Xeon).", "HSE06 single point of carriers that the clean core traps, in the dipole's cell, with a search for lower electronic states, in our DFT code (680 atoms): 106 s on one H100.", "HSE06 single point of carriers that the clean core traps, in the dipole's cell, with a search for lower electronic states, in our DFT code (680 atoms): 3,462 s on 32 vCPUs (Intel Xeon).", "dielectric-dependent r²SCAN hybrid single point of the defect in the dipole's cell, with a search for lower electronic states, in our DFT code (681 atoms): 169 s on one H100.", "dielectric-dependent r²SCAN hybrid single point of the host alone in the dipole's cell, with a search for lower electronic states, in our DFT code (680 atoms): 101 s on one H200.", "r²SCAN relaxation of the host alone in the perfect supercell, with a search for lower electronic states, in our DFT code (672 atoms): 531 s on 32 vCPUs (AMD EPYC).", "r²SCAN relaxation of the defect in the perfect supercell, with a search for lower electronic states, in our DFT code, 23 runs (673 atoms): 37 to 410 s each on one H100.", "HSE06 single point of the defect in the perfect supercell, with a search for lower electronic states, in our DFT code, 4 runs (673 atoms): 84 to 157 s each on one H100.", "HSE06 single point of the host alone in the perfect supercell, with a search for lower electronic states, in our DFT code (672 atoms): 81 s on one H100.", "dielectric-dependent r²SCAN hybrid single point of the defect in the perfect supercell, with a search for lower electronic states, in our DFT code (673 atoms): 106 s on one H100.", "dielectric-dependent r²SCAN hybrid single point of the host alone in the perfect supercell, with a search for lower electronic states, in our DFT code (672 atoms): 99 s on one H200."]}